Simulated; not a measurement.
{"formula": "BaC8", "space_group": "Fddd", "property": "surface energy and work function", "of": {"face": "(0 0 1)", "termination": "half a plane of Ba, with 8 C at 2.59 Å beneath it as cut"}, "method": {"name": "r²SCAN on a slab", "program": "dft", "known_error": "In our r²SCAN tests, work functions were 0.2 eV too low on average and up to 0.7 (37 faces of 16 crystals), and five elements' mean surface energies within 21% of measurement; compounds' are untested."}, "notes": ["The surface stress is rough: in our test on one face of a metal, it went from 0.8 to 1.9 N/m with the mesh and the thickness.", "The cut leaves half of one plane on each side, and a face that ends in a whole plane can have very different values.", "The cut breaks 28.0 Ba–C (2.96 to 3.01 Å) bonds per nm², for the two new faces together.", "The slab is bare and stoichiometric. A learned potential (PET-OMat) chose its cut and starting positions, from which r²SCAN relaxed it. A reconstruction may have been missed, and no other thickness was tried."], "structure": {"origin_choice": 2, "cell": {"a": 4.969, "b": 8.61, "c": 20.711}, "sites": [["Ba", "8a", 0.125, 0.125, 0.125], ["C", "32h", 0.1247, 0.2918, 0], ["C", "32h", 0.1246, 0.2916, 0.7475]], "relaxed_in": "r²SCAN", "starting_structure": "a calculated one from the Open Quantum Materials Database", "slab": {"atoms": 36, "thickness_A": 10.4, "surface_cell": {"a": 4.97, "b": 8.61, "gamma": 90.0}}}, "values": {"surface_energy_J_per_m2": 0.52, "work_function_eV": 2.35, "tensile_surface_stress_averaged_over_directions_N_per_m": 1.1, "outer_atoms_move_out_from_slab_middle_A": {"Ba": -0.1}}, "ground_state": {"method": "r²SCAN", "program": "dft", "energy_above_hull_meV_per_atom": 0, "magnetic_order": "none"}, "notes_on_the_results": {"notes": ["Another cut of this face gives 0.37 J/m², as the mean of its two sides.", "Another cut of this face gives 0.51 J/m², as the mean of its two sides."]}, "run_times": {"this_property": ["The learned potential PET-OMat, first guess at the structure, which DFT may not use (18 atoms): 8 s on 4 vCPUs (Intel Xeon).", "The learned potential PET-OMat, screening and relaxations of candidate slabs, 2 runs: 6.3 min (at most 200 atoms, 1 face) and 15 min (at most 112 atoms, 13 faces) on 16 vCPUs (AMD EPYC).", "r²SCAN relaxation in a fixed cell, 3 runs (cell with vacuum): from 29 s (18 atoms, 64 k-points, 5 steps) to 2.0 min (36 atoms, 40 k-points, 8 steps) on 16 vCPUs (Intel Xeon), summing to 3.4 min.", "r²SCAN single point, 6 runs: from 22 s (18 atoms, 121 k-points, cell with vacuum) to 2.3 min (36 atoms, 539 k-points) on 16 vCPUs, summing to 5.2 min.", "Together these used 7.9 vCPU-hours.", "These runs were for 3 cuts of its faces together."]}}